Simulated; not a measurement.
{"formula": "ZrCu2Zn3", "space_group": "P6_3/mmc", "property": "electric field gradients and quadrupole couplings", "method": {"name": "r²SCAN", "program": "dft", "known_error": "In our tests on 74 crystals, 83 quadrupole couplings of various elements lay typically 10% from the measured ones, and within 25% four times in five, though small ones can be far off."}, "notes": ["The gradients are for atoms at rest. Vzz is the tensor's principal value of largest size. A coupling is the size of eQVzz/h, for the isotope's tabulated quadrupole moment Q (Stone, IAEA, INDC(NDS)-0833, 2021). A site's number counts its element's sites in the structure's order."], "caution": "Some of these results are doubtful; see the notes after them.", "values": {"sites": {"Zr": {"Vzz_1e21_V_per_m2": -5.25, "asymmetry": 0.0, "isotope": "91Zr", "quadrupole_coupling_size_MHz": 22.3, "highest_NQR_line_MHz": 6.7}, "Cu": {"Vzz_1e21_V_per_m2": -0.18, "asymmetry": 0.0, "Vzz_axis": "along c (along its bonds to Cu and Zn)", "isotope": "63Cu", "quadrupole_coupling_size_MHz": 0.976, "highest_NQR_line_MHz": 0.488}, "Zn1": {"Vzz_1e21_V_per_m2": -4.68, "asymmetry": 0.0, "isotope": "67Zn", "quadrupole_coupling_size_MHz": 13.8, "highest_NQR_line_MHz": 4.14}, "Zn2": {"Vzz_1e21_V_per_m2": 4.12, "asymmetry": 0.0, "isotope": "67Zn", "quadrupole_coupling_size_MHz": 12.1, "highest_NQR_line_MHz": 3.64}}}, "structure": {"cell": {"a": 4.171, "c": 11.657}, "sites": [["Zr", "2b", 0, 0, 0.25], ["Cu", "4f", "1/3", "2/3", 0.1361], ["Zn", "2a", 0, 0, 0], ["Zn", "4f", "1/3", "2/3", 0.5901]], "relaxed_in": "r²SCAN", "starting_structure": "a calculated one from the Alexandria database"}, "ground_state": {"method": "r²SCAN", "program": "dft", "energy_above_hull_meV_per_atom": 45, "magnetic_order": "none"}, "notes_on_the_results": {"notes": ["At Cu, a coarser mesh of k-points changes the gradient by 6%.", "By Löwdin's projections, Cu's d orbitals hold 9.74 electrons, and dxy + dx²−y² − (dxz + dyz)/2 − dz² is −0.02, with z along the axis of Vzz. These counts move charge from anions to cations, so they compare only between sites with like neighbours, and to about 0.03 electron. A positive imbalance makes Vzz more positive, but uneven p orbitals, which aren't counted, often outweigh it.", "At Zr, Zn1 and Zn2, a coarser mesh of k-points may change the gradient by up to a quarter, or by 0.04 × 10²¹ V/m² where it is small.", "The remaining notes are on the crystal's structure and ground state.", "Another structure of this formula, one from Alexandria in space group P6/mmm, lies 43 meV per atom below the crystal."]}, "run_times": {"this_property": ["r²SCAN single point with electric field gradients (12 atoms, 1,350 k-points): 19 s on 16 vCPUs (Intel Xeon).", "r²SCAN single point with electric field gradients (12 atoms, 720 k-points): 72 s on 4 vCPUs (Intel Xeon).", "r²SCAN single point (12 atoms, 720 k-points): 58 s on 4 vCPUs (Intel Xeon).", "Together these used 14 vCPU-minutes."]}}